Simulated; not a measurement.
{"material": "HfO2 with Y on 3.12% of the cation sites and V on 3.12% of the cation sites, stress-free", "wanted": "its permittivity, stiffness and piezoelectric constants", "series": ["HfO2 with 1 Y on cation sites and 1 X on cation sites, in a cell of 32 formula units, stress-free: the element X changes", "Fluorite oxides with 1 Y on cation sites and 1 V on cation sites, in a cell of 32 formula units, stress-free: the host changes", "HfO2 with 1 X on cation sites and 1 V on cation sites, in a cell of 32 formula units, stress-free: the element X changes", "HfO2 with n Y on cation sites and n V on cation sites, in a cell of 32 formula units, stress-free: the number n changes"], "method": "Plane-wave PAW DFT in our DFT code, at 0 K, in a neutral periodic cell of 32 formula units, Hf30YVO64, with a smooth cutoff centred at 570 eV (510 in HSE06). Structures were searched with the learned potential PET-MAD, and relaxed on the forces of r²SCAN+rVV10. The cations are in one fixed quasi-random arrangement. The search for the tetragonal phase leans against forms in which Hf and Zr lose their eighth bond, so such a form can lie lower. The cell's edges are relaxed and its angles held, but for the monoclinic one. Values in r²SCAN, PBEsol, LDA and HSE06 are each relaxed again in that functional, on its own lattice. Gaps are between the last filled and the first empty level on four k-points that include Γ, after a search for lower electronic states. Optical permittivities and Born charges are by perturbation theory, on k-points that our DFT code refines. The ions' harmonic response, the stiffness and the Berry phases are by finite differences on the k-point (¼, ¼, ¼), and in HSE06 on those four points.", "definitions": "Permittivities are relative and at fixed strain, stiffnesses are at fixed field, and piezoelectric constants are the proper ones. All are those of one domain, with no part from moving walls, hopping defects or a change of phase. Axes 1, 2 and 3 are x, y and z, which lie along or near each cell's a, b and c. In the polar phase a is the long axis, and c points along the polarisation as counted from the fluorite structure. The tetragonal phase has a cell like the fluorite's, and its fourfold axis is that of its largest shift, which is usually a. d33f is along c, with the plane across it clamped. A mean is a third of the trace. The effective polar frequency is that at which one vibration with all the Born charges' strength would give the ions' part of the permittivity. The shifts are means along axis 3, for a field or a strain along it, and linearity is tested only there. Coordinations are Hoppe's effective ones.", "known_errors": ["Mean errors of r²SCAN+rVV10 against measurements at room temperature, with marks that were set beforehand: monoclinic and polar fluorites' static permittivity, 17% on 4 values (mark 25%); bulk yttria-stabilised zirconia's static permittivity, 21% on 4 values (mark 20%) and 44% on 1 change with doping, which misses; doped tetragonal and cubic films' static permittivity, 41% on 6 values (mark 25%), which misses; yttria-stabilised zirconia's optical permittivity, 9% on 1 value (mark 10%).", "For HfO2 and its alloys alone, the sizes were off by these amounts: static permittivity −31 to +145% (8 values).", "For ZrO2 and its alloys alone, the sizes were off by these amounts: static permittivity −11 to +27% (6 values); optical permittivity +9% (1 value).", "Laboratories differ by up to about half on these permittivities. Stiffnesses, piezoelectric constants, strained films and uncompensated vacancies weren't checked against measurements.", "Against denser k-meshes, in one or two doped cells, the semilocal permittivities, stiffnesses and e33 moved by 0.2% at most, and the shears' e by under 2%, but the one k-point splits tetragonal HfO2's two equal principal values by up to 6%.", "In 16 polar cells VASP, along our DFT code's patterns of shifts, differed on average by 2.9% in the ions' part of ε33, 3.7% in e33 and 0.6% in C33.", "In 3 doped hafnias, the standard deviation between two or three quasi-random arrangements was 0 to 2% in the monoclinic phase's mean static permittivity, 1 to 5% in the polar one's, 18 to 39% in the tetragonal one's and 7 to 43% in e33.", "In 5 doped zirconias, the standard deviation between two or three quasi-random arrangements was 0 to 1% in the monoclinic phase's mean static permittivity, 1 to 10% in the polar one's, 2 to 7% in the tetragonal one's and 3 to 32% in e33."], "doubts": ["Some of these results are doubtful; see the notes after them."], "phases": {"polar orthorhombic (Pca2₁)": {"mean_static_permittivity": {"r²SCAN+rVV10": 23.8, "r²SCAN": 24.2, "PBEsol": 25.7, "LDA": 25.6, "HSE06": 23.3}, "static_permittivity_11_22_33": {"r²SCAN+rVV10": [21.5, 25.3, 24.5], "r²SCAN": [21.1, 26.4, 25.2], "PBEsol": [23.9, 27.2, 26.0], "LDA": [23.4, 27.4, 25.9], "HSE06": [19.9, 25.4, 24.5]}, "mean_optical_permittivity": {"r²SCAN+rVV10": 4.84, "r²SCAN": 4.8, "PBEsol": 5.27, "LDA": 5.32, "HSE06": 4.46}, "e33_C_per_m2": {"r²SCAN+rVV10": -1.64, "r²SCAN": -1.53, "PBEsol": -1.57, "LDA": -2.36, "HSE06": -1.52}, "e31_C_per_m2": {"r²SCAN+rVV10": -2.41, "r²SCAN": -2.6, "PBEsol": -2.46, "LDA": -3.02, "HSE06": -2.54}, "e32_C_per_m2": {"r²SCAN+rVV10": -1.8, "r²SCAN": -1.72, "PBEsol": -1.8, "LDA": -2.38, "HSE06": -1.6}, "e15_C_per_m2": {"r²SCAN+rVV10": -0.39, "r²SCAN": -0.52, "PBEsol": -0.37, "LDA": -0.49, "HSE06": -0.57}, "e24_C_per_m2": {"r²SCAN+rVV10": 0.61, "r²SCAN": 0.59, "PBEsol": 0.65, "LDA": 0.47, "HSE06": 0.5}, "d33_pm_per_V": {"r²SCAN+rVV10": -2.1, "r²SCAN": -1.8, "PBEsol": -1.9, "LDA": -4.6, "HSE06": -2.0}, "d31_pm_per_V": {"r²SCAN+rVV10": -5.8, "r²SCAN": -7.3, "PBEsol": -6.4, "LDA": -9.8, "HSE06": -7.6}, "d32_pm_per_V": {"r²SCAN+rVV10": -2.1, "r²SCAN": -1.7, "PBEsol": -2.2, "LDA": -3.4, "HSE06": -1.3}, "d15_pm_per_V": {"r²SCAN+rVV10": -4.5, "r²SCAN": -6.9, "PBEsol": -4.5, "LDA": -8.3, "HSE06": -8.3}, "d24_pm_per_V": {"r²SCAN+rVV10": 6.9, "r²SCAN": 6.8, "PBEsol": 8.1, "LDA": 3.8, "HSE06": 5.6}, "d33f_pm_per_V": {"r²SCAN+rVV10": -4.22, "r²SCAN": -3.95, "PBEsol": -4.22, "LDA": -7.28, "HSE06": -3.91}, "C11_C22_C33_GPa": {"r²SCAN+rVV10": [338, 392, 388], "r²SCAN": [309, 392, 389], "PBEsol": [321, 373, 371], "LDA": [317, 371, 360], "HSE06": [300, 397, 391]}, "C23_C13_C12_GPa": {"r²SCAN+rVV10": [125, 97, 126], "r²SCAN": [125, 88, 117], "PBEsol": [121, 97, 121], "LDA": [106, 77, 108], "HSE06": [125, 82, 115]}, "C44_C55_C66_GPa": {"r²SCAN+rVV10": [91, 85, 127], "r²SCAN": [88, 75, 119], "PBEsol": [83, 80, 119], "LDA": [87, 79, 130], "HSE06": [89, 70, 116]}, "Hill_bulk_and_shear_moduli_GPa": {"r²SCAN+rVV10": [201, 110], "r²SCAN": [192, 105], "PBEsol": [193, 102], "LDA": [173, 105], "HSE06": [190, 103]}, "gap_eV": {"r²SCAN+rVV10": 1.88, "r²SCAN": 1.98, "PBEsol": 1.62, "LDA": 1.55, "HSE06": 3.39}, "lattice_constants_A": {"r²SCAN+rVV10": [5.252, 5.019, 5.05], "r²SCAN": [5.274, 5.032, 5.065], "PBEsol": [5.247, 5.019, 5.048], "LDA": [5.193, 4.977, 5.002], "HSE06": [5.277, 5.035, 5.069]}, "what_explains_them_in_r²SCAN+rVV10": {"volume_per_cation_site_A3": 33.28, "density_g_per_cm3": 10.165, "by_element": {"Y": {"coordination": 6.8, "bond_A": 2.253, "bader_charge_e": 2.25, "mean_born_charge_e": 4.04, "shift_against_O_pm_per_MV_per_cm": 0.9, "shift_against_O_pm_per_percent_of_strain": -1.71}, "Hf": {"coordination": 6.7, "bond_A": 2.127, "bader_charge_e": 2.73, "mean_born_charge_e": 5.22, "shift_against_O_pm_per_MV_per_cm": 0.78, "shift_against_O_pm_per_percent_of_strain": -1.12}, "V": {"coordination": 4.9, "bond_A": 1.856, "bader_charge_e": 2.36, "mean_born_charge_e": 5.65, "shift_against_O_pm_per_MV_per_cm": 0.88, "shift_against_O_pm_per_percent_of_strain": -1.58}, "O": {"coordination": 3.3, "bond_A": 2.115, "bader_charge_e": -1.35, "mean_born_charge_e": -2.6}}, "largest_shear_stress_that_the_held_shape_leaves_GPa": 0.6, "anions'_mean_polar_shift_A": 0.268, "effective_polar_frequency_per_cm": 292, "ions'_part_of_the_permittivity_33": {"linear": 19.7, "between fields of ±1 MV/cm": 19.7}, "with_the_ions_clamped": {"e33_C_per_m2": 0.62, "C33_GPa": 452}, "ions'_part_of_e33_C_per_m2": {"linear": -2.26, "between strains of ±0.5%": -2.26}}}, "tetragonal (P4₂/nmc)": {"mean_static_permittivity": {"r²SCAN+rVV10": 35.5, "r²SCAN": 33.7, "PBEsol": 34.7, "LDA": 41.4, "HSE06": 31.4}, "static_permittivity's_principal_values": {"r²SCAN+rVV10": [19.1, 38.6, 48.8], "r²SCAN": [18.8, 38.3, 44.1], "PBEsol": [20.0, 38.6, 45.5], "LDA": [20.4, 40.6, 63.3], "HSE06": [18.6, 33.4, 42.1]}, "mean_optical_permittivity": {"r²SCAN+rVV10": 4.77, "r²SCAN": 4.74, "PBEsol": 5.18, "LDA": 5.23, "HSE06": 4.43}, "gap_eV": {"r²SCAN+rVV10": 2.7, "r²SCAN": 2.66, "PBEsol": 2.33, "LDA": 2.35, "HSE06": 4.01}, "lattice_constants_A": {"r²SCAN+rVV10": [5.199, 5.067, 5.059], "r²SCAN": [5.222, 5.082, 5.07], "PBEsol": [5.193, 5.068, 5.058], "LDA": [5.132, 5.023, 5.017], "HSE06": [5.218, 5.088, 5.072]}, "share_of_Hf_and_Zr_with_eight_bonds_of_those_that_vacancies_allow": {"r²SCAN+rVV10": 0.57, "r²SCAN": 0.4, "PBEsol": 0.43, "LDA": 0.67, "HSE06": 0.33}, "no_value": {"r²SCAN+rVV10": "It's unstable against some strain, so nothing that rests on its stiffness is given."}, "what_explains_them_in_r²SCAN+rVV10": {"volume_per_cation_site_A3": 33.32, "density_g_per_cm3": 10.153, "by_element": {"Y": {"coordination": 7.7, "bond_A": 2.311, "bader_charge_e": 2.26, "mean_born_charge_e": 4.0, "shift_against_O_pm_per_MV_per_cm": 4.11}, "Hf": {"coordination": 6.5, "bond_A": 2.129, "bader_charge_e": 2.74, "mean_born_charge_e": 5.26, "shift_against_O_pm_per_MV_per_cm": 2.55}, "V": {"coordination": 4.0, "bond_A": 1.733, "bader_charge_e": 2.32, "mean_born_charge_e": 4.79, "shift_against_O_pm_per_MV_per_cm": -0.34}, "O": {"coordination": 3.2, "bond_A": 2.108, "bader_charge_e": -1.35, "mean_born_charge_e": -2.6}}, "largest_shear_stress_that_the_held_shape_leaves_GPa": 0.6, "anions'_mean_tetragonal_shift_along_a_b_c_A": [0.29, 0.05, 0.02], "effective_polar_frequency_per_cm": 227, "ions'_part_of_the_permittivity_33": {"linear": 39.7, "between fields of ±1 MV/cm": 60.0}}}, "monoclinic (P2₁/c)": {"mean_static_permittivity": {"r²SCAN+rVV10": 19.0, "r²SCAN": 19.3, "PBEsol": 19.9, "LDA": 18.8, "HSE06": 18.5}, "static_permittivity's_principal_values": {"r²SCAN+rVV10": [14.9, 20.3, 22.0], "r²SCAN": [15.2, 20.2, 22.4], "PBEsol": [15.7, 20.9, 23.0], "LDA": [14.9, 19.7, 21.7], "HSE06": [14.9, 19.1, 21.6]}, "mean_optical_permittivity": {"r²SCAN+rVV10": 4.73, "r²SCAN": 4.66, "PBEsol": 5.12, "LDA": 5.16, "HSE06": 4.32}, "Hill_bulk_and_shear_moduli_GPa": {"r²SCAN+rVV10": [169, 94]}, "gap_eV": {"r²SCAN+rVV10": 1.8, "r²SCAN": 1.9, "PBEsol": 1.54, "LDA": 1.55, "HSE06": 3.27}, "lattice_constants_A": {"r²SCAN+rVV10": [5.26, 5.089, 5.182], "r²SCAN": [5.317, 5.118, 5.17], "PBEsol": [5.271, 5.095, 5.175], "LDA": [5.21, 5.046, 5.141], "HSE06": [5.327, 5.13, 5.161]}, "what_explains_them_in_r²SCAN+rVV10": {"angles_deg": [90.0, 90.0, 99.2], "volume_per_cation_site_A3": 34.23, "density_g_per_cm3": 9.882, "by_element": {"Y": {"coordination": 6.8, "bond_A": 2.243, "bader_charge_e": 2.23, "mean_born_charge_e": 3.97, "shift_against_O_pm_per_MV_per_cm": 0.45}, "Hf": {"coordination": 6.7, "bond_A": 2.125, "bader_charge_e": 2.72, "mean_born_charge_e": 5.16, "shift_against_O_pm_per_MV_per_cm": 0.54}, "V": {"coordination": 4.4, "bond_A": 1.862, "bader_charge_e": 2.34, "mean_born_charge_e": 5.37, "shift_against_O_pm_per_MV_per_cm": 1.35}, "O": {"coordination": 3.4, "bond_A": 2.116, "bader_charge_e": -1.35, "mean_born_charge_e": -2.57}}, "largest_shear_stress_that_the_held_shape_leaves_GPa": 0.7, "effective_polar_frequency_per_cm": 330, "ions'_part_of_the_permittivity_33": {"linear": 15.6, "between fields of ±1 MV/cm": 15.6}}}}, "changes": {"from": "HfO2, stress-free", "the polar phase's mean static permittivity": {"r²SCAN+rVV10": 2.9, "r²SCAN": 2.6, "PBEsol": 3.4, "LDA": 4.5, "HSE06": 2.5, "methods_agree_on_the_sign": "yes"}, "the polar phase's e33, in C/m²": {"r²SCAN+rVV10": -0.24, "r²SCAN": -0.26, "PBEsol": -0.23, "LDA": -0.89, "HSE06": -0.22, "methods_agree_on_the_sign": "yes"}, "the polar phase's d33 with its plane clamped, in pm/V": {"r²SCAN+rVV10": -0.8, "r²SCAN": -0.85, "PBEsol": -0.8, "LDA": -3.64, "HSE06": -0.8, "methods_agree_on_the_sign": "yes"}, "the tetragonal phase's mean static permittivity": {"r²SCAN+rVV10": -44.1, "r²SCAN": -88.4, "PBEsol": -50.7, "LDA": -14.8, "HSE06": -49.9, "methods_agree_on_the_sign": "yes"}, "the monoclinic phase's mean static permittivity": {"r²SCAN+rVV10": 1.7, "r²SCAN": 1.7, "PBEsol": 1.7, "LDA": 1.3, "HSE06": 1.5, "methods_agree_on_the_sign": "yes"}}, "r²SCAN+rVV10_structure_of_the_polar_phase": {"cell_A": [[10.504, 0.0, 0.0], [0.0, 10.038, 0.0], [0.0, 0.0, 10.099]], "fractional_positions": {"Y": "0.9856 0.9923 0.9999", "Hf": "0.9830 0.9910 0.4992; 0.0177 0.7583 0.7482; 0.0147 0.7588 0.2492; 0.9805 0.4912 0.9964; 0.9890 0.4890 0.4979; 0.0154 0.2561 0.7457; 0.0163 0.2591 0.2489; 0.7660 0.9880 0.7501; 0.7649 0.9957 0.2503; 0.7363 0.7596 0.0082; 0.7332 0.7620 0.4982; 0.7667 0.4909 0.2503; 0.7274 0.2595 0.9998; 0.7368 0.2610 0.5059; 0.4848 0.9899 0.0003; 0.4846 0.9947 0.5011; 0.5098 0.7562 0.7460; 0.5158 0.7583 0.2501; 0.4811 0.4889 0.0037; 0.4837 0.4940 0.5011; 0.5141 0.2563 0.7546; 0.5171 0.2589 0.2551; 0.2647 0.9889 0.7528; 0.2663 0.9906 0.2493; 0.2333 0.7565 0.9999; 0.2328 0.7587 0.4978; 0.2655 0.4893 0.7498; 0.2656 0.4905 0.2506; 0.2308 0.2583 0.0027; 0.2366 0.2561 0.4991", "V": "0.7799 0.5014 0.7380", "O": "0.8616 0.8429 0.8695; 0.8834 0.8525 0.6228; 0.8658 0.8572 0.3760; 0.8745 0.8472 0.1304; 0.9334 0.5825 0.8068; 0.8161 0.5869 0.5803; 0.9320 0.5912 0.3243; 0.8152 0.5877 0.0697; 0.8465 0.3692 0.8625; 0.8903 0.3563 0.6203; 0.8662 0.3558 0.3735; 0.8828 0.3548 0.1197; 0.9262 0.0933 0.8094; 0.8151 0.0877 0.5682; 0.9343 0.0899 0.3193; 0.8082 0.0937 0.0762; 0.6157 0.8757 0.8745; 0.6328 0.8943 0.6249; 0.6156 0.8934 0.3765; 0.6319 0.8948 0.1262; 0.6911 0.6234 0.8091; 0.5680 0.6611 0.5686; 0.6842 0.6594 0.3213; 0.5684 0.6576 0.0700; 0.5967 0.3757 0.8907; 0.6512 0.3986 0.6455; 0.6183 0.3962 0.3858; 0.6317 0.3940 0.1336; 0.6771 0.1486 0.8268; 0.5681 0.1645 0.5721; 0.6820 0.1613 0.3265; 0.5629 0.1575 0.0777; 0.3663 0.8516 0.8746; 0.3839 0.8553 0.6251; 0.3662 0.8554 0.3754; 0.3862 0.8547 0.1248; 0.4358 0.5884 0.8214; 0.3176 0.5926 0.5720; 0.4336 0.5897 0.3216; 0.3152 0.5899 0.0727; 0.3567 0.3558 0.8747; 0.3902 0.3577 0.6257; 0.3674 0.3563 0.3769; 0.3812 0.3525 0.1275; 0.4319 0.0868 0.8219; 0.3181 0.0901 0.5731; 0.4328 0.0902 0.3234; 0.3155 0.0863 0.0683; 0.1220 0.8868 0.8694; 0.1332 0.8937 0.6231; 0.1152 0.8943 0.3749; 0.1392 0.8857 0.1296; 0.1805 0.6525 0.8220; 0.0663 0.6587 0.5690; 0.1818 0.6581 0.3208; 0.0607 0.6607 0.0655; 0.1080 0.3889 0.8744; 0.1389 0.3925 0.6237; 0.1178 0.3936 0.3751; 0.1317 0.4026 0.1248; 0.1794 0.1550 0.8229; 0.0680 0.1596 0.5679; 0.1849 0.1599 0.3208; 0.0702 0.1693 0.0774"}}, "notes_on_the_results": {"doubts": ["In every method the tetragonal cell has distorted with the cell's own period, and only 33 to 67% of the Hf and Zr that could have eight bonds keep them. That can halve its permittivity.", "In r²SCAN+rVV10 the tetragonal cell would deform if it were wholly free, so its permittivity is only that of a held cell. The other methods weren't tested for that.", "The tetragonal phase's ions don't respond linearly to fields of ±1 MV/cm in r²SCAN+rVV10, so its linear values may hold only for much smaller ones."]}, "run_times": ["one phase's search with PET-MAD, and its r²SCAN+rVV10 relaxations in our DFT code, 6 runs (96 atoms): 175 to 586 s each on 8 vCPUs (AMD EPYC, Intel Xeon).", "r²SCAN+rVV10 relaxations and responses to fields and strains, for 3 phases, in our DFT code (96 atoms): 7,755 s on 16 vCPUs (Intel Xeon).", "the phases relaxed again in r²SCAN, in our DFT code, with steps from PET-MAD (96 atoms): 252 s on 8 vCPUs (AMD EPYC).", "r²SCAN relaxations and responses to fields and strains, for 3 phases, in our DFT code (96 atoms): 2,474 s on 16 vCPUs (AMD EPYC).", "the phases relaxed again in PBEsol, in our DFT code, with steps from PET-MAD (96 atoms): 191 s on 8 vCPUs (Intel Xeon).", "PBEsol relaxations and responses to fields and strains, for 3 phases, in our DFT code (96 atoms): 2,422 s on 16 vCPUs (Intel Xeon).", "the phases relaxed again in LDA, in our DFT code, with steps from PET-MAD (96 atoms): 242 s on 8 vCPUs (Intel Xeon).", "LDA relaxations and responses to fields and strains, for 3 phases, in our DFT code (96 atoms): 1,811 s on 16 vCPUs (AMD EPYC).", "HSE06 relaxations and responses to fields and strains, for 3 phases, in our DFT code (96 atoms): 548 s on one H100."]}